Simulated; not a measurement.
{"film": "amorphous In–Zn oxide (In:Zn = 1:3)", "defect": "an oxygen vacancy", "method": "Plane-wave PAW DFT in VASP 6.6.1, with the potentials In_d, Ga_d_GW, Zn, O and H, at 450 eV, in a periodic amorphous cell of about 72 metal atoms, made self-consistent at the one k-point (¼, ¼, ¼). Each run begins with a rough one in PBEsol, which in a charged cell gives a BRMIX warning, as it starts from neutral atoms. Every run is a single point at a structure that r²SCAN relaxed in our DFT code, in a cell that a learned potential had quenched. A defect's structure is a minimum from a search about one site. It needn't be the lowest there, nor its charge the stable one. The cell has one defect for about 100 O, and a uniform background cancels any charge. Its O are matched to the perfect film's by the least movement, which also names any vacant site, and a distance from the defect is from the nearest of that site and its H. r²SCAN and LAK are meta-GGAs, and HSE06 is a screened hybrid. A shift is a core electron's binding energy, as XPS sees it, less its element's mean in the perfect cell. An initial-state shift has no hole, and is that of the depth of r²SCAN's 1s level, for the metals too. A shift with the hole comes from the cost in total energy of taking an electron from one atom's O 1s, In 3d, Ga 2p or Zn 2p shell and out of the cell, while the valence electrons relax, without spin, and the atoms and the other core electrons are held. That cost less the 1s level's depth is set against its mean over eight O, or two atoms of that metal, drawn at random from the perfect cell, and the difference is added to the initial-state shift. A defect's cell is aligned with the perfect one on the levels of the half of the atoms that lie furthest from the defect. The atoms described are any hydroxyl's O, the nearest metal to any H on metal and, where electrons are trapped, the nearby metal or pair of metals whose spheres gain most s electrons in r²SCAN. Beside an H, those must also match the metals that hold the electrons in our DFT code. If that leaves no O or no metal, the most changed one is added, which is that within 4 Å whose 1s level the defect moves most, up or down. In, Ga and Zn count as bonded to O within 2.65, 2.35 and 2.5 Å, and to H within 2.45, 2.2 and 2.25, and H to O within 1.3.", "film's_making": "The film is modelled by 7 cubic, periodic and stoichiometric cells of 153 atoms, with no surface and no hydrogen of their own. A learned potential cooled each from a melt, at 30 K/ps from 1,900 to 700 K, at no pressure. Most compositions were cooled more slowly, but those like this one then tend to crystallise. 3 more of this film's cells were dropped for beginning to crystallise. r²SCAN relaxed the cells to zero pressure, though a cube keeps a shear stress of about 1 GPa, and aged them: it put a vacancy (neutral, and +2) or a proton at each O, or a hydride beside each metal atom, relaxed, undid that and relaxed again, and kept any form that was over 0.04 eV lower with no O–O or metal–metal bond. A wider search can still find lower ones. A sputtered or ALD film isn't made so, and its structure may differ.", "known_errors": "An initial-state shift can have the wrong sign beside a defect: in our first 450 or so defects, r²SCAN's hole added 0.4 to 1.0 eV at a hydroxyl, and took 0.3 to 1.0 eV from a metal with trapped electrons, 0.2 ± 0.1 from a hydride's metal and 0.1 ± 0.2 from an O beside a vacancy. Beside a charged defect that was alone, with no free carriers, the shifts would be roughly 0.2 eV higher for each positive charge and lower for each negative one, which can be 100% of them, and that isn't added. The few drawn atoms leave the zero of the shifts with a hole unsure by about 0.04 eV, or 8% of a shift of 0.5 eV. In five defects' cells, a cutoff of 600 eV or four k-points moved r²SCAN's shifts by at most 0.01 eV, or 2% of their mean size. Between gases, such shifts were within about 5% of those of PySCF with all electrons, though each metal had only two or three gases. No larger cell was tried, and no second code has repeated a film.", "lab_check": "Against hydroxyls' measured O 1s shifts in eight crystalline hydroxides and oxyhydroxides, r²SCAN's were 14% (0.16 eV) off on average, mostly too small, which passes our bar of 25%. LAK's and HSE06's were 12% off. In amorphous InGaZnO₄, ZnGa₂O₄ and ZnAl₂O₄, seven separations of O 1s from a metal's line, less the same in that metal's own oxide, were 92% (0.23 eV) off in r²SCAN, which misses that bar, though the sources themselves scatter by 0.1 to 0.3 eV. The shifts of metal–metal bonds in GaSe and InSe had the right sign and were 33% too small, but are too few for a test. No shift at a vacancy or a hydride was checked.", "series": "XPS shifts: oxygen vacancies in amorphous In–Zn oxide (In:Zn = 1:3)", "cell": {"name": "cell 1, site 129", "atoms_with_no_defect": "In18 Zn54 O81", "side_Å": 12.35, "film's_density_g/cm³": 6.03}, "charge": "0", "metals_about_the_vacant_site_in_the_perfect_film": "In3Zn", "atoms_within_4_Å_of_the_defect_or_described_below,_by_their_numbers_in_this_cell,_xyz_in_Å": "the vacant site: 0.00 0.00 0.00; In 17: 0.12 -0.56 -1.88; In 6: 1.96 -0.05 0.45; O 136: -0.73 1.93 1.30; In 8: -1.58 2.04 -0.62; O 132: -1.90 0.35 -1.88; Zn 24: -1.43 0.27 2.31; O 143: -1.18 -2.51 -0.06; Zn 71: -2.58 -1.10 -0.57; O 119: 2.34 -1.02 -1.63; O 140: 2.28 1.99 -0.42; Zn 18: 1.23 2.61 1.12; O 111: -2.93 -0.43 1.27; O 120: 2.12 -2.10 1.51; O 80: -0.10 2.74 -1.92; O 74: 2.06 1.27 2.37; O 78: -0.06 -0.62 3.38; In 1: 0.68 -3.44 0.80; O 142: 0.85 0.28 -3.67; O 106: -0.84 -2.11 -3.08; Zn 29: -0.79 -3.46 -1.72", "about_this_form": ["In r²SCAN this form's highest filled level lies over the conduction edge or within 0.3 eV of it, so in a larger cell the band may take its electrons."], "atoms": [{"line": "O 1s of atom 136", "is": "the most changed O within 4 Å", "neighbours_(and_how_many_O_each_metal_has)": "Zn at 1.95 Å (4 O), Zn at 2.07 Å (4 O), Zn at 2.08 Å (4 O), In at 2.11 Å (5 O)", "from_the_defect_Å": 2.44, "in_the_perfect_film": "Zn at 1.89 Å (4 O), Zn at 2.02 Å (4 O), In at 2.10 Å (6 O), Zn at 2.14 Å (4 O)", "moved_from_there_Å": 0.19, "initial-state_shift_in_r²SCAN_eV": 0.62, "of_which_the_change_from_the_perfect_film_eV": 0.47, "shift_with_the_hole_eV": {"r²SCAN": 0.5, "LAK": 0.49, "HSE06": 0.5}}, {"line": "In 3d of atom 17", "is": "a metal with a share of the trapped electrons", "neighbours": "O at 2.11, 2.18, 2.21 and 2.28 Å; nearest metal In at 3.02 Å", "from_the_defect_Å": 1.96, "in_the_perfect_film": "O at 2.08, 2.11, 2.13, 2.18 and 2.19 Å; nearest metal Zn at 3.04 Å", "moved_from_there_Å": 0.16, "s_electrons_gained_in_r²SCAN": 0.1, "initial-state_shift_in_r²SCAN_eV": 0.43, "of_which_the_change_from_the_perfect_film_eV": 0.26, "shift_with_the_hole_eV": {"r²SCAN": -0.32, "LAK": -0.38, "HSE06": -0.44}}, {"line": "In 3d of atom 6", "is": "a metal with a share of the trapped electrons", "neighbours": "O at 2.12, 2.24, 2.31, 2.33 and 2.33 Å; nearest metal Zn at 2.84 Å", "from_the_defect_Å": 2.01, "in_the_perfect_film": "O at 2.10, 2.11, 2.21, 2.26, 2.29 and 2.29 Å; nearest metal Zn at 2.87 Å", "moved_from_there_Å": 0.12, "s_electrons_gained_in_r²SCAN": 0.08, "initial-state_shift_in_r²SCAN_eV": 0.28, "of_which_the_change_from_the_perfect_film_eV": 0.4, "shift_with_the_hole_eV": {"r²SCAN": -0.44, "LAK": -0.51, "HSE06": -0.57}}], "other_atoms_within_4_Å": {"columns": "the atom (and its neighbours), its distance from the defect in Å, its initial-state shift in r²SCAN, and the change in that from the perfect film, in eV", "rows": ["In 8 (5 O, was 6 O) 2.66 0.16 0.10", "O 132 (In2Zn2) 2.70 0.38 0.21", "Zn 24 (4 O) 2.73 0.47 0.31", "O 143 (InZn3) 2.77 0.11 0.09", "Zn 71 (4 O) 2.86 0.47 0.01", "O 119 (In3Zn2) 3.03 -0.14 -0.09", "O 140 (InZn3) 3.06 -0.29 0.07", "Zn 18 (4 O) 3.10 0.11 0.14", "O 111 (InZn3) 3.22 0.00 0.03", "O 120 (In2Zn2) 3.34 0.42 -0.04", "O 80 (InZn3) 3.34 -0.01 0.01", "O 74 (InZn3) 3.38 -0.33 0.02", "O 78 (InZn3) 3.43 0.07 -0.07", "In 1 (5 O) 3.60 0.27 -0.04", "O 142 (InZn3) 3.78 0.11 -0.07", "O 106 (InZn3) 3.83 0.25 -0.16", "Zn 29 (4 O) 3.94 0.07 -0.03"]}, "initial-state_shifts_in_r²SCAN_of_the_cell's_80_O": {"mean_change_from_the_perfect_film_of_the_12_within_4_Å_eV": 0.04, "greatest_eV": {"here": 0.66, "at_the_same_sites_in_the_perfect_film": 0.66}, "number_over_+0.8_eV": {"here": 0, "at_the_same_sites_in_the_perfect_film": 0}}, "mean_seconds_for_one_hole_on_16_vCPUs,_with_the_last_two_starting_from_r²SCAN's_orbitals": {"the start in PBEsol": 200, "r²SCAN": 338, "LAK": 465, "HSE06": 1924}, "run_times": ["r²SCAN ground state, with core levels and field gradients, in VASP, 2 runs (152 to 153 atoms): 464 to 504 s each on 16 vCPUs (AMD EPYC).", "single points with a core hole in r²SCAN, then LAK, then HSE06, in VASP, 3 runs (152 atoms): 2,029 to 3,857 s each on 16 vCPUs (AMD EPYC).", "LAK ground state, with core levels and field gradients, in VASP (152 atoms): 537 s on 16 vCPUs (Intel Xeon).", "HSE06 ground state, with core levels and field gradients, in VASP (152 atoms): 2,904 s on 16 vCPUs (AMD EPYC)."]}